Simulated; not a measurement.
{"formula": "SrV3O7", "space_group": "Pmmn", "property": "Raman spectrum", "method": {"name": "harmonic modes at Γ, from force constants by displacements in r²SCAN+U, and Raman tensors by perturbation theory in PBEsol, with Placzek's formula for a powder's areas at 532 nm and 300 K, off resonance", "program": "The DFT code, with our own scripts for the modes, their symmetries and their areas", "known_error": "In our tests on 11 magnets with a gap, ten of them with a U, half of 62 measured Raman lines were met within 1.2%, and nine in ten within 3.8%."}, "notes": ["Strongest means of largest area. Widths aren't calculated, and a narrow line may stand taller.", "At third order the DFT code takes a magnet only in a GGA without a U, whose gap is usually far too narrow, and the response may then be several times too large. So the lines' areas, the permittivity and any longitudinal frequency are unsettled, and nothing that rests on them counts as a value.", "Only a few kinds of bond are examined in naming a mode's motion, so it may also stretch others.", "Scattering by magnons is left out.", "Wavevectors q are in the reciprocal axes of the conventional cell.", "The remaining notes are on the crystal's structure and ground state.", "r²SCAN+U can choose the wrong magnetic order, or give one to a crystal that really has none.", "A U can give moments to a compound with one d electron that really has none, as it does the metal SrVO₃, and VO₂, whose ions really pair."], "caution": "Some of these results are doubtful; see the notes after them.", "values": {"lines_allowed_by_symmetry": 33, "strongest_line_cm-1": null, "strongest_line_percent_of_area": null, "strongest_line_efficiency_1e-9_per_cm_per_sr": null, "total_efficiency_1e-9_per_cm_per_sr": null, "lines": [{"frequency_cm-1": 79, "symmetry": "B2g", "area_percent_of_strongest": null, "kinetic_energy_and_motion": "Sr 84%"}, {"frequency_cm-1": 102, "symmetry": "B3g", "area_percent_of_strongest": null, "kinetic_energy_and_motion": "Sr 51%, O 39%"}, {"frequency_cm-1": 110, "symmetry": "Ag", "area_percent_of_strongest": null, "kinetic_energy_and_motion": "Sr 59%, V 24%, O 17%"}, {"frequency_cm-1": 120, "symmetry": "B2g", "area_percent_of_strongest": null, "kinetic_energy_and_motion": "O 67%, V 21%"}, {"frequency_cm-1": 146, "symmetry": "Ag", "area_percent_of_strongest": null, "kinetic_energy_and_motion": "O 39%, Sr 32%, V 29%"}, {"frequency_cm-1": 177, "symmetry": "B3g", "area_percent_of_strongest": null, "kinetic_energy_and_motion": "O 66%, Sr 23%"}, {"frequency_cm-1": 199, "symmetry": "B3g", "area_percent_of_strongest": null, "kinetic_energy_and_motion": "V 56%, O 38%"}, {"frequency_cm-1": 216, "symmetry": "Ag", "area_percent_of_strongest": null, "kinetic_energy_and_motion": "V 55%, O 44%"}, {"frequency_cm-1": 229, "symmetry": "B1g", "area_percent_of_strongest": null, "kinetic_energy_and_motion": "O 87%"}, {"frequency_cm-1": 229, "symmetry": "B2g", "area_percent_of_strongest": null, "kinetic_energy_and_motion": "O 87%"}, {"frequency_cm-1": 260, "symmetry": "B3g", "area_percent_of_strongest": null, "kinetic_energy_and_motion": "O 47%, V 37%, Sr 16%"}, {"frequency_cm-1": 264, "symmetry": "B2g", "area_percent_of_strongest": null, "kinetic_energy_and_motion": "O 73%, V 24%"}, {"frequency_cm-1": 272, "symmetry": "Ag", "area_percent_of_strongest": null, "kinetic_energy_and_motion": "V 53%, O 39%"}, {"frequency_cm-1": 296, "symmetry": "B1g", "area_percent_of_strongest": null, "kinetic_energy_and_motion": "O 89%"}, {"frequency_cm-1": 320, "symmetry": "B2g", "area_percent_of_strongest": null, "kinetic_energy_and_motion": "O 53%, V 47%"}, {"frequency_cm-1": 334, "symmetry": "B3g", "area_percent_of_strongest": null, "kinetic_energy_and_motion": "O 49%, V 48%"}, {"frequency_cm-1": 344, "symmetry": "Ag", "area_percent_of_strongest": null, "kinetic_energy_and_motion": "V 63%, O 37%"}, {"frequency_cm-1": 344, "symmetry": "B3g", "area_percent_of_strongest": null, "kinetic_energy_and_motion": "O 63%, V 37%"}, {"frequency_cm-1": 394, "symmetry": "B3g", "area_percent_of_strongest": null, "kinetic_energy_and_motion": "V 52%, O 47%"}, {"frequency_cm-1": 400, "symmetry": "B1g", "area_percent_of_strongest": null, "kinetic_energy_and_motion": "O 55%, V 45%"}, {"frequency_cm-1": 421, "symmetry": "Ag", "area_percent_of_strongest": null, "kinetic_energy_and_motion": "O 84%, V 16%"}, {"frequency_cm-1": 423, "symmetry": "B2g", "area_percent_of_strongest": null, "kinetic_energy_and_motion": "O 62%, V 38%"}, {"frequency_cm-1": 450, "symmetry": "B1g", "area_percent_of_strongest": null, "kinetic_energy_and_motion": "O 86%"}, {"frequency_cm-1": 516, "symmetry": "B2g", "area_percent_of_strongest": null, "kinetic_energy_and_motion": "O 62%, V 38%"}, {"frequency_cm-1": 542, "symmetry": "B1g", "area_percent_of_strongest": null, "kinetic_energy_and_motion": "O 82%, V 18%"}, {"frequency_cm-1": 562, "symmetry": "B3g", "area_percent_of_strongest": null, "kinetic_energy_and_motion": "O 92%"}, {"frequency_cm-1": 583, "symmetry": "B2g", "area_percent_of_strongest": null, "kinetic_energy_and_motion": "O 87%"}, {"frequency_cm-1": 583, "symmetry": "Ag", "area_percent_of_strongest": null, "kinetic_energy_and_motion": "O 94%"}, {"frequency_cm-1": 696, "symmetry": "Ag", "area_percent_of_strongest": null, "kinetic_energy_and_motion": "O 95%"}, {"frequency_cm-1": 697, "symmetry": "B3g", "area_percent_of_strongest": null, "kinetic_energy_and_motion": "O 84%, V 16%"}, {"frequency_cm-1": 940, "symmetry": "Ag", "area_percent_of_strongest": null, "kinetic_energy_and_motion": "O 75%, V 25%; stretches V–O"}, {"frequency_cm-1": 1002, "symmetry": "B3g", "area_percent_of_strongest": null, "kinetic_energy_and_motion": "O 75%, V 25%; stretches V–O"}, {"frequency_cm-1": 1018, "symmetry": "Ag", "area_percent_of_strongest": null, "kinetic_energy_and_motion": "O 74%, V 26%; stretches V–O"}], "optical_modes_by_where_symmetry_allows_them": {"Raman": "10Ag + 5B1g + 8B2g + 10B3g", "infrared": "9B1u + 9B2u + 7B3u", "neither Raman nor infrared": "5Au"}, "mean_electronic_permittivity_in_PBEsol": null}, "structure": {"origin_choice": 2, "cell": {"a": 5.271, "b": 10.495, "c": 5.398}, "sites": [["Sr", "2a", 0.25, 0.25, 0.1447], ["V", "2b", 0.25, 0.75, 0.4091], ["V", "4e", 0.25, 0.0166, 0.6221], ["O", "2b", 0.25, 0.75, 0.108], ["O", "4e", 0.25, 0.0489, 0.9146], ["O", "8g", 0.0132, 0.6205, 0.5382]], "relaxed_in": "r²SCAN+U (U = 1 eV on V)", "starting_structure": "a measured one from the Crystallography Open Database"}, "ground_state": {"method": "r²SCAN+U", "program": "dft", "energy_above_hull_meV_per_atom": 10, "magnetic_order": "antiferromagnetic"}, "notes_on_the_results": {"notes": ["Those differ slightly, which adds to the error of any difference between the runs, and can by itself fail a check.", "By the unsettled areas, the line of largest area, at 1018 cm⁻¹ and of symmetry Ag, has an efficiency of 1458 × 10⁻⁹ per cm and steradian, and 20% of the area of all the lines. Together, they have 7149 × 10⁻⁹ per cm and steradian.", "In the vibration at 1018 cm⁻¹, with the largest move of an atom taken as 0.1 Å, the first-order changes of length include +0.07 to +0.13 Å for V–O (1.61 to 1.63 Å long), −0.07 to 0.00 Å for Sr–O (2.45 to 2.59 Å long, and changing most at 2.45) and −0.03 Å for V–V (2.97 to 3.03 Å long).", "For the three strongest lines by the unsettled areas, the sites with at least 15% of the kinetic energy are: O2 (65%) and V2 (22%) in the Ag line at 1018 cm⁻¹; O1 (65%) and V1 (22%) in the Ag line at 940 cm⁻¹; V2 (38%), O2 (36%) and V1 (18%) in the Ag line at 216 cm⁻¹. An element's sites are numbered in the structure's order.", "With a least direct gap of only 0.93 eV in PBEsol, the Raman strengths are rough, and in our test a gap of 1.2 eV gave ZnO the wrong strongest line. They grow fast as a gap narrows, so any error in the gap shows in them, and a laser of 2.33 eV that is near the real gap, or above it, gives other strengths, by resonance.", "Its harmonic spectrum, by frozen waves, has a mode of 24i cm⁻¹ at q = (0, 0, 1/2), so the crystal may distort at 0 K, and all of this is for the undistorted structure."]}, "run_times": {"this_property": ["r²SCAN+U finite-difference Γ-point phonons with their ground state (22 atoms, 48 k-points, spin-polarised): 2.1 min on one H100 GPU.", "PBEsol single point (22 atoms, 36 k-points, spin-polarised): 17 s on 4 vCPUs (AMD EPYC).", "PBEsol DFPT Raman tensors and χ⁽²⁾ with their ground state (22 atoms, 75 k-points, 144-point k-mesh for the field's response in a reduced basis, spin-polarised): 21 min on 16 vCPUs (AMD EPYC).", "PBEsol single point (22 atoms, 36 k-points, spin-polarised): 34 s on 4 vCPUs (AMD EPYC).", "PBEsol single point (22 atoms, 144 k-points, spin-polarised): 18 s on 16 vCPUs (AMD EPYC).", "PBEsol single point with band energies, 2 runs (22 atoms, 144 k-points, spin-polarised): 35 s (bands at 29 k-points) and 65 s (bands at 107 k-points) on 16 vCPUs (AMD EPYC).", "Together these used 6.2 vCPU-hours and 2.1 min of an H100."]}}